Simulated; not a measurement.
{"formula": "SiO2", "space_group": "C222", "property": "refractive index and optical absorption", "method": {"name": "r²SCAN by independent particles, moved to HSE06's gap, without excitons, local fields, phonons or spin–orbit coupling", "program": "dft", "known_error": "In our tests on 54 crystals with direct gaps over 1.2 eV, it missed the refractive index measured below the gap by 3% on average, while Abbe numbers were about a quarter too high, and absorption near the edge was often only half the measured."}, "notes": ["The onsets share the error of HSE06's gap. In our tests on 19 crystals other than halides to which it gave over 6 eV, HSE06 missed the measured gap, mostly an edge of absorption, by 0.65 eV on average, and was usually too narrow.", "The remaining notes are on the crystal's structure and ground state.", "The gap in r²SCAN is typically 20 to 30% too narrow, by our tests."], "caution": "The crystal's structure or ground state is in some doubt; see the notes after the results.", "structure": {"cell": {"a": 16.459, "b": 20.191, "c": 5.041}, "sites": [["Si", "8l", 0.0927, 0.1204, 0.5584], ["Si", "8l", 0.0922, 0.2782, 0.5646], ["Si", "8l", 0.1857, 0.0756, 0.0547], ["Si", "8l", 0.1883, 0.3113, 0.066], ["O", "4e", 0.2106, 0, 0], ["O", "4h", 0, 0.0998, 0.5], ["O", "4h", 0, 0.2988, 0.5], ["O", "4k", 0.25, 0.25, 0.0344], ["O", "8l", 0.1037, 0.1994, 0.5276], ["O", "8l", 0.1135, 0.3008, 0.8631], ["O", "8l", 0.1136, 0.0984, 0.8575], ["O", "8l", 0.1535, 0.0836, 0.3556], ["O", "8l", 0.1536, 0.3152, 0.3643], ["O", "8l", 0.2348, 0.3796, 0.0033]], "relaxed_in": "r²SCAN", "starting_structure": "a calculated one from the Materials Project"}, "values": {"refractive_index_at_long_wavelengths": 1.4, "electronic_permittivity": 1.95, "refractive_index_at_589_nm": 1.4, "birefringence_at_long_wavelengths": 0.001, "birefringence_at_589_nm": 0.001, "abbe_number": 88, "onset_of_direct_absorption_at_1_per_μm_eV": 9.18, "onset_above_band_gap_eV": 1.52, "onset_of_direct_absorption_at_10_per_μm_eV": 9.51, "direct_absorption_at_589_nm_per_μm": 0, "efficiency_of_an_ideal_solar_cell_0.5_μm_thick_by_direct_absorption_percent": 0.0}, "measured": ["Measured on SiO2 (amorphous): electronic permittivity 2.098 (extrapolated from visible refractive index, refractive index dispersion).", "Measured on SiO2 (amorphous): electronic permittivity 2.1.", "Measured on SiO2 (α-quartz, P3121): electronic permittivity 2.4.", "Measured on SiO2 (phase not stated): refractive index 1.55 (average index).", "Measured on SiO2 (quartz, P3121): refractive index 1.55 (rounded).", "Measured on SiO2 (quartz): refractive index 1.544 (at 589 nm, uniaxial crystal).", "Measured on SiO2 (quartz (amethyst), P3121): size of the birefringence 0.009 (single crystal).", "Measured on SiO2 (quartz, P3121): size of the birefringence 0.009 (approximate value)."], "ground_state": {"method": "r²SCAN", "program": "dft", "energy_above_hull_meV_per_atom": 13, "magnetic_order": "none"}, "notes_on_the_results": {"notes": ["Every transition is moved up by 1.10 eV, which makes the least direct gap 7.67 eV, as in HSE06. That is also its band gap, to within 0.02 eV.", "The transition across r²SCAN's least direct gap, at Γ, is forbidden or nearly so: its Kane energy 2|p|²/m is under 0.01 eV. The first transition at that point whose mean Kane energy is 1 eV or more lies 1.64 eV higher.", "Direct absorption that is under 1 per μm, but can still matter in a thick piece, begins at the least direct gap of 7.67 eV.", "Some polarisation reaches 1 per μm at 9.11 eV, and at 9.26 eV all of them do, a spread of 0.15 eV. By axis, it is first reached at 9.11 eV along a, 9.26 eV along b and 9.21 eV along c.", "Up to 15 eV, the mean ε₂, smoothed, has a peak of 2.3 at 11.8 eV.", "The remaining notes are on the crystal's structure and ground state.", "The crystal lies 13 meV per atom above another structure of this formula, a measured one (COD 9005017) in space group P3_221."]}, "run_times": {"this_property": ["HSE06 single point with band energies (48 atoms, 8 k-points, bands at 2 k-points): 38 s on 32 vCPUs (AMD EPYC).", "r²SCAN single point with independent-particle optics, 2 runs (48 atoms, 24 k-points): 35 s (1 k-point for the optics, 121 empty bands) and 11 min (191 empty bands) on 16 vCPUs (AMD EPYC).", "Together these used 3.3 vCPU-hours."]}}